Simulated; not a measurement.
{"formula": "HgRh2Se4", "space_group": "Fd-3m", "property": "self-trapping of a carrier as a small polaron", "of": {"carrier": "electron"}, "method": {"name": "r²SCAN supercell at one k-point, searched from several distortions in PBEsol, with the carrier's self-interaction avoided by taking its energy from an orbital of the distorted, neutral cell and its forces from a run with a twentieth of it", "program": "VASP 6.6.1, with our DFT code for the permittivities", "known_error": "In 34 cases in oxides and halides, of which only three were free holes, it agreed with measurement on whether a carrier traps itself."}, "notes": ["A starting distortion around a single atom was calculated for Rh and Hg, and for no other element.", "The values leave out spin–orbit coupling."], "caution": "The crystal's structure or ground state is in some doubt; see the notes after the results.", "structure": {"origin_choice": 2, "cell": {"a": 10.717}, "sites": [["Hg", "8a", 0.125, 0.125, 0.125], ["Rh", "16d", 0.5, 0.5, 0.5], ["Se", "32e", 0.268, 0.268, 0.268]], "relaxed_in": "r²SCAN", "starting_structure": "a calculated one, made by putting other elements into a structure from the Materials Project or the Crystallography Open Database and relaxing it with the learned potential PET-OMat"}, "values": {"trapping_energy_eV": 0.0}, "ground_state": {"method": "r²SCAN", "program": "our DFT code", "energy_above_hull_meV_per_atom": 2, "magnetic_order": "none"}, "notes_on_the_results": {"notes": ["The supercell has 56 atoms, and its images lie 10.7 Å apart. In that cell, at one mean-value k-point, away from Γ, VASP relaxed three starting distortions with PBEsol, in which none bound the electron, and then the likeliest of them with r²SCAN. In r²SCAN, at that k-point, the undistorted cell's lowest empty orbital is 62% on Rh, 25% on Se and 13% on Hg, counting only what lies within spheres about the atoms, which would miss much of it if it is s-like.", "No self-trapped electron was found. From the likeliest starting structure it spread too far to count as localised in both functionals, even when the forces that it exerts on the atoms were artificially increased. So the trapping energy is given as 0. A large polaron, wider than the cell, isn't ruled out.", "The remaining notes are on the crystal's structure and ground state.", "In r²SCAN, a gap as narrow as this crystal's is often half the real one, or less."]}, "run_times": {"this_property": ["Our DFT code, r²SCAN single point (14 atoms, 3×3×3 k-mesh): 9 s on 4 vCPUs (Intel Xeon).", "Our DFT code, r²SCAN DFPT permittivity and Born charges with their ground state (14 atoms, 3×3×3 k-mesh): 8.6 min on 4 vCPUs (Intel Xeon).", "Our DFT code, r²SCAN DFPT Γ-point phonons with their ground state (14 atoms, 3×3×3 k-mesh): 14 min on 16 vCPUs (Intel Xeon)."]}}